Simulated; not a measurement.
{"formula": "Sr3P2O2S6", "space_group": "P-3m1", "property": "large polarons", "method": {"name": "r²SCAN, by Fröhlich's model and Feynman's solution of it, from the band masses, the Born charges and the vibrations at Γ", "program": "dft", "known_error": "In our tests on six simple semiconductors and halides, the electrons' coupling lay within 20% of the value that follows from measurements in five (listed by Devreese, arXiv:cond-mat/0004497) and was half of it in CuCl (whose measured phonon we took from memory), and holes, edges of d or f bands and compounds of Pb, Bi or Po weren't tested."}, "notes": ["Masses are in electron masses, at the polar phonons' energy from each band edge, and α is the Fröhlich coupling. The model leaves out short-range forces, which can trap a carrier whatever its α.", "The remaining notes are on the crystal's structure and ground state.", "The gap in r²SCAN is typically 20 to 30% too narrow, by our tests."], "caution": "Some of these results are doubtful; see the notes after them.", "values": {"electron_frohlich_coupling": null, "electron_polaron_binding_meV": null, "electron_polaron_mass_m_e": null, "hole_frohlich_coupling": null, "hole_polaron_binding_meV": null, "hole_polaron_mass_m_e": null, "mean_longitudinal_polar_phonon_meV": null}, "structure": {"cell": {"a": 6.761, "c": 7.428}, "sites": [["Sr", "1a", 0, 0, 0], ["Sr", "2d", "1/3", "2/3", 0.3471], ["P", "2d", "1/3", "2/3", 0.8215], ["O", "2d", "1/3", "2/3", 0.0251], ["S", "6i", 0.1741, 0.8259, 0.7077]], "relaxed_in": "r²SCAN", "starting_structure": "a calculated one, made by putting other elements into a structure from the Materials Project or the Crystallography Open Database and relaxing it with the learned potential PET-OMat"}, "ground_state": {"method": "r²SCAN", "program": "dft", "energy_above_hull_meV_per_atom": 53, "magnetic_order": "none"}, "notes_on_the_results": {"notes": ["A vibration at Γ is imaginary, at 81i cm⁻¹, so the crystal would distort. That vibration's kinetic energy is 100% S.", "ε∞ is 4.03. What follows is for the undistorted crystal, and leaves out any vibration that stays imaginary with the long wave's own field. By the others, 1/ε∞ − 1/ε₀, as a mean over directions, is 0.240. The longitudinal polar modes that screen most lie between 5 and 74 meV. One mean stands for them only roughly. Of all this, only ε∞ counts as a value.", "Electrons, at Γ: the conductivity mass is 0.52, and α uses ⟨√m⟩² = 0.55. Summed over the polar modes, α is 5.95, and with a mean phonon of 15 meV the length √(ħ/2mω) is 21.3 Å. The polaron is bound by 101 meV, and its mass is 4.3. The polaron's binding and mass are unsure, since so strongly coupled a carrier may well trap itself and hop, which a large polaron's model doesn't describe. None of these numbers for the electrons counts as a value, since the crystal would distort.", "Holes, at Γ: the conductivity mass is 0.76, and α uses ⟨√m⟩² = 0.92. Summed over the polar modes, α is 7.78, and with a mean phonon of 15 meV the length √(ħ/2mω) is 16.6 Å. The polaron is bound by 140 meV, and its mass is 65. With the band's anisotropy, the coupling is taken to add to the polaron's mass as α = 9.53 would in a round band. By direction and band, the masses run from about 0.52 to 5.1 or more, so one mass stands for them only roughly. The polaron's binding and mass are unsure, since so strongly coupled a carrier may well trap itself and hop, which a large polaron's model doesn't describe. None of these numbers for the holes counts as a value, since the crystal would distort."]}, "run_times": {"this_property": ["r²SCAN DFPT Γ-point phonons, permittivity and Born charges with their ground state (13 atoms, 4×4×4 k-mesh, further k-points of its own for the field's response): 2.6 min on 4 vCPUs (Intel Xeon 6975P-C).", "r²SCAN single point with band energies (13 atoms, 36 k-points, bands at 56 k-points): 27 s on 4 vCPUs (Intel Xeon).", "Together these used 12 vCPU-minutes."]}}